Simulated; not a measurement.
{"formula": "La3RuAl3Si2", "space_group": "P-62m", "property": "Mössbauer parameters", "of": {"nucleus": "99Ru"}, "method": {"name": "r²SCAN", "program": "dft", "known_error": "In our tests its isomer shifts missed 11 measured ones by 0.06 mm/s on average, of a range of 1.9."}, "notes": ["The parameters are for atoms at rest. Velocities are for the γ ray of 89.4 keV. The coupling is eQVzz, for the excited level's tabulated quadrupole moment Q of +231 mb (Stone, IAEA, INDC(NDS)-0833, 2021).", "The isomer shift is against Ru metal, from the density at the nucleus by a straight line that is fitted to the measured shifts of 11 sites. Four of those are complex ions, which we calculated in salts of our own choice. We haven't compared this nucleus's calculated couplings with measured ones."], "values": {"sites": {"Ru": {"isomer_shift_mm_per_s": -0.21, "quadrupole_coupling_mm_per_s": -0.38, "Vzz_1e21_V_per_m2": -4.97, "asymmetry": 0, "Vzz_axis": "along c"}}}, "structure": {"cell": {"a": 7.182, "c": 4.451}, "sites": [["La", "3f", 0.4093, 0, 0], ["Ru", "1a", 0, 0, 0], ["Al", "3g", 0.7785, 0, 0.5], ["Si", "2d", "1/3", "2/3", 0.5]], "relaxed_in": "r²SCAN", "starting_structure": "a calculated one from the Alexandria database"}, "ground_state": {"method": "r²SCAN", "program": "dft", "energy_above_hull_meV_per_atom": 58, "magnetic_order": "none"}, "notes_on_the_results": {"notes": ["By Löwdin's projections, Ru's d orbitals hold 7.46 electrons, and dxy + dx²−y² − (dxz + dyz)/2 − dz² is +0.10, with z along the axis of Vzz. These counts move charge from anions to cations, so they compare only between sites with like neighbours, and to about 0.03 electron. A positive imbalance makes Vzz more positive, but uneven p orbitals, which aren't counted, often outweigh it."]}, "run_times": {"this_property": ["r²SCAN single point with electric field gradients (9 atoms, 2,592 k-points): 17 s on 16 vCPUs (AMD EPYC).", "r²SCAN single point with electric field gradients (9 atoms, 1,134 k-points): 31 s on 4 vCPUs (AMD EPYC).", "r²SCAN single point (9 atoms, 539 k-points): 25 s on 4 vCPUs (AMD EPYC).", "Together these used 8.3 vCPU-minutes."]}}